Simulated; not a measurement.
{"formula": "CsSbCl6", "space_group": "C2/c", "property": "electric field gradients and quadrupole couplings", "method": {"name": "r²SCAN+rVV10", "program": "dft", "known_error": "In our tests on 74 crystals, 83 quadrupole couplings of various elements lay typically 10% from the measured ones, and within 25% four times in five, though small ones can be far off."}, "notes": ["The gradients are for atoms at rest. Vzz is the tensor's principal value of largest size. A coupling is the size of eQVzz/h, for the isotope's tabulated quadrupole moment Q (Stone, IAEA, INDC(NDS)-0833, 2021). A site's number counts its element's sites in the structure's order.", "Spin–orbit coupling is left out, which can move the gradients at and beside Sb. In our tests it moved some heavy elements' by next to nothing, and Bi's in Bi₂Se₃ by over half.", "The remaining notes are on the crystal's structure and ground state.", "The gap of a halide in r²SCAN+rVV10 is typically 25 to 35% too narrow, by our tests."], "caution": "The crystal's structure or ground state is in some doubt; see the notes after the results.", "values": {"sites": {"Cs": {"Vzz_1e21_V_per_m2": -1.54, "asymmetry": 0.15, "isotope": "133Cs", "quadrupole_coupling_size_MHz": 0.128, "highest_NQR_line_MHz": 0.027}, "Sb": {"Vzz_1e21_V_per_m2": -1.32, "asymmetry": 0.7, "isotope": "121Sb", "quadrupole_coupling_size_MHz": 17.3, "highest_NQR_line_MHz": 4.82}, "Cl1": {"Vzz_1e21_V_per_m2": 24.1, "asymmetry": 0.06, "Vzz_axis": "towards a neighbouring Sb", "isotope": "35Cl", "quadrupole_coupling_size_MHz": 47.6, "highest_NQR_line_MHz": 23.8}, "Cl2": {"Vzz_1e21_V_per_m2": 24.9, "asymmetry": 0.07, "Vzz_axis": "towards a neighbouring Sb", "isotope": "35Cl", "quadrupole_coupling_size_MHz": 49.1, "highest_NQR_line_MHz": 24.6}, "Cl3": {"Vzz_1e21_V_per_m2": 24.2, "asymmetry": 0.1, "Vzz_axis": "towards a neighbouring Sb", "isotope": "35Cl", "quadrupole_coupling_size_MHz": 47.9, "highest_NQR_line_MHz": 24.0}}}, "structure": {"cell": {"a": 12.176, "b": 6.334, "c": 12.263, "beta": 101.98}, "sites": [["Cs", "4e", 0, 0.1126, 0.25], ["Sb", "4c", 0.25, 0.25, 0], ["Cl", "8f", 0.0767, 0.3857, 0.8935], ["Cl", "8f", 0.1528, 0.058, 0.5402], ["Cl", "8f", 0.2142, 0.4186, 0.1638]], "relaxed_in": "r²SCAN+rVV10", "starting_structure": "a calculated one from the Materials Project"}, "ground_state": {"method": "r²SCAN+rVV10", "program": "dft", "energy_above_hull_meV_per_atom": 0, "magnetic_order": "none"}, "notes_on_the_results": {"notes": ["By Löwdin's projections, Cl1's p orbital along the axis of Vzz holds 1.51 electrons, and the two across it 1.92 each on average; Cl2's p orbital along the axis of Vzz holds 1.50 electrons, and the two across it 1.92 each on average; Cl3's p orbital along the axis of Vzz holds 1.51 electrons, and the two across it 1.92 each on average. These counts move charge from anions to cations, so they compare only between sites with like neighbours, and to about 0.03 electron. In our tests such counts followed large changes of a gradient, but not always those of about 10%.", "The remaining notes are on the crystal's structure and ground state.", "Learned potentials relaxed some other structures of this formula and put them higher, and DFT didn't calculate them, so one may still be lower."]}, "run_times": {"this_property": ["r²SCAN+rVV10 single point with electric field gradients (16 atoms, 80 k-points): 17 s on 16 vCPUs (Intel Xeon).", "r²SCAN+rVV10 single point (16 atoms, 80 k-points): 16 s on 16 vCPUs (Intel Xeon).", "Together these used 8.8 vCPU-minutes."]}}